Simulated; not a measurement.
{"series": "CH2C(O)CHCC* → CHC(O)CHCC* + H*, on the clean faces of conductors", "what_changes": "the face", "about": "These values are gathered from the members' own records, and the series may have further members that aren't given here. A pair of members is compared in the methods that have both. The methods disagree on it if two put it in opposite orders, each by more than any stated margin, and it's otherwise too close to tell if one is within that margin. Signs are counted likewise. A percentage is null where the mean size is within the margin. Agreement between methods doesn't show that they're right.", "quantities": [{"quantity": "the reaction's energy, in eV", "methods_and_checks": ["Plane-wave PAW DFT. rev-vdW-DF2 made the structures and vibrations, from starts that learned potentials proposed, and r²SCAN+rVV10, optB88-vdW and RPBE are single points on those structures. optB88-vdW is close kin to rev-vdW-DF2, so their agreement shows little, and RPBE has no dispersion, so it binds large fragments too weakly. A star marks what is adsorbed. Each fragment is alone in its cell on a clean face, where a film that grows is crowded and rough. Energies are electronic, with no zero-point energy unless they say so. Against 9 binding energies of H, O and small molecules on Ru, Rh and Ir, derived from measurements, the mean absolute error was 0.33 eV (29% of the mean size) in rev-vdW-DF2, 0.49 (43%) in r²SCAN+rVV10, 0.33 (29%) in optB88-vdW and 0.29 (25%) in RPBE. In rev-vdW-DF2, all of them were too strong. RPBE's error is mostly that of NH₃ and two alkanes, which it binds too weakly or not at all. In rev-vdW-DF2, 7 differences between them of over 0.2 eV (0.61 on average) were 25% off, and 100% had the right sign. So rev-vdW-DF2 missed our pass mark (0.2 eV and 25%, with differences under 50% off and 85% right in sign). Trends between faces are barely tested. No measured case had a halogen, a precursor or a large ligand, or was on Mo or a compound."], "members": [{"member": "Rh(100)", "rev-vdW-DF2": 0.37, "r²SCAN+rVV10": 0.33, "optB88-vdW": 0.43, "RPBE": 0.44}, {"member": "RuAl(110)", "rev-vdW-DF2": 0.09, "r²SCAN+rVV10": -0.06, "optB88-vdW": 0.2, "RPBE": 0.2}], "agreement": {"margin": 0.05, "all methods but RPBE": {"on_each_member's_sign": {"agree": 1, "disagree": 1}, "on_each_pair's_order": {"agree": 1, "disagree": 0}}, "all methods": {"on_each_member's_sign": {"agree": 1, "disagree": 1}, "on_each_pair's_order": {"agree": 1, "disagree": 0}}, "r²SCAN+rVV10 against rev-vdW-DF2": {"on_each_member's_sign": {"agree": 1, "disagree": 1}, "on_each_pair's_order": {"agree": 1, "disagree": 0}, "mean_difference": -0.095, "mean_absolute_difference_as_percent_of_the_mean_size": 41.3, "mean_absolute_difference_in_changes_between_members_as_percent_of_their_mean_size": 39.3}, "optB88-vdW against rev-vdW-DF2": {"on_each_member's_sign": {"agree": 2, "disagree": 0}, "on_each_pair's_order": {"agree": 1, "disagree": 0}, "mean_difference": 0.085, "mean_absolute_difference_as_percent_of_the_mean_size": 37.0, "mean_absolute_difference_in_changes_between_members_as_percent_of_their_mean_size": 17.9}, "RPBE against rev-vdW-DF2": {"on_each_member's_sign": {"agree": 2, "disagree": 0}, "on_each_pair's_order": {"agree": 1, "disagree": 0}, "mean_difference": 0.09, "mean_absolute_difference_as_percent_of_the_mean_size": 39.1, "mean_absolute_difference_in_changes_between_members_as_percent_of_their_mean_size": 14.3}}}, {"quantity": "the barrier, as the rise from the reactants to the highest of them, the top and the products, in eV", "methods_and_checks": ["Plane-wave PAW DFT. rev-vdW-DF2 made the structures and vibrations, from starts that learned potentials proposed, and r²SCAN+rVV10, optB88-vdW and RPBE are single points on those structures. optB88-vdW is close kin to rev-vdW-DF2, so their agreement shows little, and RPBE has no dispersion, so it binds large fragments too weakly. A star marks what is adsorbed. Each fragment is alone in its cell on a clean face, where a film that grows is crowded and rough. Energies are electronic, with no zero-point energy unless they say so. Against 15 barriers of small molecules on Ru, Rh, Ir and NiAl, derived from measurements (three are those of functionals that match molecular beams, one of them RPBE), the mean absolute error was 0.41 eV (46% of the mean size) in rev-vdW-DF2, 0.50 (55%) in r²SCAN+rVV10, 0.35 (39%) in optB88-vdW and 0.16 (18%) in RPBE. On average rev-vdW-DF2 put the 7 from the gas 0.56 eV (77%) too low, the 5 splittings on the surface 0.29 eV (31%) too low and the 3 recombinations 0.28 eV (22%) too high. In rev-vdW-DF2, 29 differences between them of over 0.2 eV (0.87 on average) were 58% off, and 86% had the right sign. So rev-vdW-DF2 missed our pass mark (0.2 eV and 25%, with differences under 50% off and 85% right in sign). RPBE met it. Trends between faces are barely tested. No measured case had a halogen, a precursor or a large ligand, or was on Mo or a silicide."], "members": [{"member": "Rh(100)", "rev-vdW-DF2": 0.93, "r²SCAN+rVV10": 0.99, "optB88-vdW": 0.99, "RPBE": 0.78}, {"member": "RuAl(110)", "rev-vdW-DF2": 0.76, "r²SCAN+rVV10": 0.69, "optB88-vdW": 0.87, "RPBE": 0.85}], "agreement": {"margin": 0.05, "all methods but RPBE": {"on_each_member's_sign": {"agree": 2, "disagree": 0}, "on_each_pair's_order": {"agree": 1, "disagree": 0}}, "all methods": {"on_each_member's_sign": {"agree": 2, "disagree": 0}, "on_each_pair's_order": {"agree": 0, "disagree": 1}}, "r²SCAN+rVV10 against rev-vdW-DF2": {"on_each_member's_sign": {"agree": 2, "disagree": 0}, "on_each_pair's_order": {"agree": 1, "disagree": 0}, "mean_difference": -0.005, "mean_absolute_difference_as_percent_of_the_mean_size": 7.7, "mean_absolute_difference_in_changes_between_members_as_percent_of_their_mean_size": 76.5}, "optB88-vdW against rev-vdW-DF2": {"on_each_member's_sign": {"agree": 2, "disagree": 0}, "on_each_pair's_order": {"agree": 1, "disagree": 0}, "mean_difference": 0.085, "mean_absolute_difference_as_percent_of_the_mean_size": 10.1, "mean_absolute_difference_in_changes_between_members_as_percent_of_their_mean_size": 29.4}, "RPBE against rev-vdW-DF2": {"on_each_member's_sign": {"agree": 2, "disagree": 0}, "on_each_pair's_order": {"agree": 0, "disagree": 1}, "mean_difference": -0.03, "mean_absolute_difference_as_percent_of_the_mean_size": 14.2, "mean_absolute_difference_in_changes_between_members_as_percent_of_their_mean_size": 141.2}}}]}